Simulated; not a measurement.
{"formula": "PbLuCuSe3", "space_group": "Cmcm", "property": "lattice thermal conductivity", "of": {"temperature_K": 300}, "method": {"name": "harmonic phonons by finite displacements in r²SCAN", "program": "Our DFT code for the forces and phonopy 4.13 for the interpolation, with our own scripts for the force constants and sums", "known_error": "In our tests of r²SCAN, 11 of 136 crystals with a measured structure had an imaginary mode, and in 7 crystals whose lowest mode was at 20i to 73i cm⁻¹, VASP's lay within 9 cm⁻¹ of it."}, "notes": ["Wavevectors q are in the reciprocal axes of the conventional cell. After ≡ comes the shortest equivalent one.", "The vibrations are calculated without spin–orbit coupling, which can shift them with such heavy atoms.", "The remaining notes are on the crystal's structure and ground state.", "r²SCAN puts Cu's and Ag's filled d levels too high, so such a compound's gap is typically 0.6 to 1.1 eV too narrow, and can close.", "With spin–orbit coupling a gap in r²SCAN is usually too narrow, so it needn't be nearer the real one than the gap without."], "caution": "Some of these results are doubtful; see the notes after them.", "values": {"conductivity_W_per_m_K": null}, "structure": {"cell": {"a": 4.012, "b": 13.524, "c": 10.418}, "sites": [["Pb", "4c", 0, 0.2432, 0.25], ["Lu", "4a", 0, 0, 0], ["Cu", "4c", 0, 0.5311, 0.25], ["Se", "4c", 0, 0.922, 0.25], ["Se", "8f", 0, 0.362, 0.5622]], "relaxed_in": "r²SCAN", "starting_structure": "a calculated one from the Materials Project"}, "ground_state": {"method": "r²SCAN", "program": "our DFT code", "energy_above_hull_meV_per_atom": 0, "magnetic_order": "none"}, "notes_on_the_results": {"notes": ["No conductivity was calculated, since the Boltzmann equation needs every phonon to be real.", "There are imaginary modes at 1 of the 6 wavevectors that were calculated. The lowest calculated mode is 15i cm⁻¹ at the zone-boundary point q = (1, 0, 0) ≡ (0, 1, 0). It has 43% of its kinetic energy on Pb, 28% on Se and 25% on Lu, and moves the atoms mostly along c. Pb moves furthest. So the crystal would probably distort at 0 K, unless zero-point motion prevents it. Heat can make such a structure stable, which harmonic phonons can't show."]}, "run_times": {"this_property": ["Our DFT code, r²SCAN single point (12 atoms, 96 k-points): 25 s on 4 vCPUs (AMD EPYC).", "Our DFT code, r²SCAN single point, 55 runs: from 14 s (12 atoms, 96 k-points) to 75 s (24 atoms, 48 k-points) on 16 vCPUs, summing to 28 min.", "Our DFT code, r²SCAN DFPT permittivity and Born charges with their ground state (12 atoms, 81 k-points, further k-points of its own for the field's response): 77 s on 16 vCPUs (AMD EPYC).", "phonopy, phonon spectrum and thermal properties from given force constants (12 atoms): 6 s on 4 vCPUs (Intel Xeon).", "phonopy, phonon density of states from given force constants (12 atoms): 3 s on 4 vCPUs (Intel Xeon).", "Together these used 7.7 vCPU-hours."]}}